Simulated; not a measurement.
{"step": "C2H2* → 2 CH*", "face": "δ-Ni₂Si(100)", "about": "Part of a network of reactions for the thermal atomic layer deposition of Ni2Si on itself. The slab was cut from the crystal at rev-vdW-DF2's lattice (a = 5.016, b = 3.715, c = 7.040 Å), and is 6.9 Å thick, with its lowest 44% of atoms held and Ni outermost. In rev-vdW-DF2 it had the lowest surface energy, by only 1 to 3%, of 57 endings of 9 low-index faces that aren't polar, each in its smallest cell, at chemical potentials midway between those of the film's equilibria with its two neighbouring solids. In rev-vdW-DF2's tests of this slab with Cl, CO and an adatom, a finer k-mesh than the energies' moved an energy of adsorption by up to 0.007 eV (0.5%), a wider cell (where the site was the same) by 0.009 eV (0.7%), and more held layers by 0.07 eV (5.0%), where the percentages are of those energies' mean size. The film is taken to be this form of the crystal, though it may grow in another, or be amorphous.", "method": "Plane-wave PAW DFT in our DFT code. rev-vdW-DF2 made the structures and vibrations, from starts that learned potentials proposed, and r²SCAN+rVV10, optB88-vdW and RPBE are single points on those structures. optB88-vdW is close kin to rev-vdW-DF2, so their agreement shows little, and RPBE has no dispersion, so it binds large fragments too weakly. A star marks what is adsorbed. Each fragment is alone in its cell on a clean face, where a film that grows is crowded and rough. Energies are electronic, with no zero-point energy unless they say so. The slab is Ni48Si24, with its lowest 32 atoms held, in a cell of 1.05 nm² by 22.5 Å, with a dipole correction. Its k-mesh is 2×2 shifted for structures and 3×3 for energies, which are extrapolated from a Gaussian smearing of 0.2 eV. Each energy had a search for lower electronic states. rev-vdW-DF2's also tested for a magnet, and the other methods have spin only where it found one. Wavenumbers are with the slab held still, so by the reduced mass the stretch of a bond to one of its atoms is too low, by up to about half where that atom is much the lighter. Reactants and products are each at their lowest found, and apart, from runs that aren't among those timed here. Free molecules and solids were relaxed in rev-vdW-DF2 too, in cells and meshes of their own, and each method has one cutoff for them and the slab. Atoms count as bonded within 1.22 times the sum of their covalent radii plus 0.1 Å, and hollows of different stacking aren't told apart.", "search": "The learned potential PET-MAD began 18 scans and 40 guesses with the bonds half made, and refined the lowest, which it also tried at 24 other places. Another learned potential climbed from 32 copies of the lowest tops. A saddle from a separate search was tried too. DFT tried 4 of the lowest paths, and a lower one may exist. Moves between sites and conformers are taken to be faster than the step. One calculator jumped between all these structures, which is the likely cause of any warning on its trajectory's energy.", "known_errors": ["Against 15 barriers of small molecules on Ru, Rh, Ir and NiAl, derived from measurements (three are those of functionals that match molecular beams, one of them RPBE), the mean absolute error was 0.41 eV (46% of the mean size) in rev-vdW-DF2, 0.50 (55%) in r²SCAN+rVV10, 0.35 (39%) in optB88-vdW and 0.16 (18%) in RPBE. On average rev-vdW-DF2 put the 7 from the gas 0.56 eV (77%) too low, the 5 splittings on the surface 0.29 eV (31%) too low and the 3 recombinations 0.28 eV (22%) too high. In rev-vdW-DF2, 29 differences between them of over 0.2 eV (0.87 on average) were 58% off, and 86% had the right sign. So rev-vdW-DF2 missed our pass mark (0.2 eV and 25%, with differences under 50% off and 85% right in sign). RPBE met it. Trends between faces are barely tested. No measured case had a halogen, a precursor or a large ligand, or was on Mo or a silicide.", "A random 162 steps were searched again on PET-MAD alone, about three times as hard and from another seed. In rev-vdW-DF2 its top was over 0.1 eV lower (about 14% of a typical barrier) in 24, and that much higher in 11. Only 10 of the lower ones were converged saddles that lead to the products, and those were at most 0.5 eV lower.", "As a test of the program alone, VASP made r²SCAN+rVV10 single points on the same structures for 1099 steps of smaller fragments without spin. Its barriers differed from our DFT code's by a mean 0.004 eV (0.6% of their mean size), and by at most 0.03."], "outcome": "The top is a saddle that was converged on DFT's forces, with a negative curvature along its mode. DFT relaxations from its two sides gave the structures before and after it. Those could stop at 0.05 eV/Å, so either may be a shelf and no true minimum.", "top_above_the_reactants_eV": {"rev-vdW-DF2": 1.61, "r²SCAN+rVV10": 1.67, "optB88-vdW": 1.59, "RPBE": 1.69, "range": "0.10 eV, 6% of their mean size (0.08 eV without RPBE)"}, "top_above_the_free_molecule_eV": {"rev-vdW-DF2": -0.47, "r²SCAN+rVV10": -0.7, "optB88-vdW": -0.38, "RPBE": 0.26, "range": "0.96 eV, 212% of their mean size (0.32 eV without RPBE)", "signs": "differ, but only by RPBE's"}, "reaction_energy_eV": {"rev-vdW-DF2": 0.68, "r²SCAN+rVV10": 0.68, "optB88-vdW": 0.66, "RPBE": 0.87, "range": "0.21 eV, 29% of their mean size (0.02 eV without RPBE)", "signs": "agree"}, "rates": {"about": "By transition-state theory, at kT/h over the highest in free energy of the top and the two sides, with no tunnelling, diffusion or count of equivalent paths. Where two fragments meet, a constant is per site, and is to be multiplied by both coverages. The adsorbate's atoms vibrate harmonically on a rigid slab, with imaginary modes and those under 50 cm⁻¹ raised to that, which understates the entropy of what is loosely bound.", "°C": [200, 300, 400], "forward": {"rev-vdW-DF2_zero_point_change_to_the_top_eV": -0.08, "rev-vdW-DF2_prefactor_over_the_top_at_300_°C_per_s": "7.8e+12", "log10_rate_constant_per_s": {"rev-vdW-DF2": [-3.6, -0.6, 1.4], "r²SCAN+rVV10": [-4.2, -1.1, 1.0], "optB88-vdW": [-3.3, -0.4, 1.6], "RPBE": [-4.3, -1.3, 0.9], "range": [1.0, 0.9, 0.7], "range_without_RPBE": [0.9, 0.7, 0.6]}}, "backward": {"rev-vdW-DF2_zero_point_change_to_the_top_eV": -0.04, "rev-vdW-DF2_prefactor_over_the_top_at_300_°C_per_s": "1.0e+13", "log10_rate_constant_per_s": {"rev-vdW-DF2": [3.4, 5.1, 6.3], "r²SCAN+rVV10": [2.8, 4.6, 5.9], "optB88-vdW": [3.5, 5.2, 6.4], "RPBE": [4.6, 6.1, 7.2], "range": [1.8, 1.5, 1.3], "range_without_RPBE": [0.7, 0.6, 0.5]}}, "from_the_gas": {"about": "Of an ideal gas that is trapped at every collision, and then either leaves or takes this step, on 15 sites a nm².", "collisions_per_site_and_s_at_10_Pa": [16000.0, 14000.0, 13000.0], "log10_chance_per_collision": {"rev-vdW-DF2": [-0.1, -0.3, -0.7], "r²SCAN+rVV10": [0.0, 0.0, 0.0], "optB88-vdW": [-0.4, -0.9, -1.3], "RPBE": [-7.0, -6.4, -6.1], "range": [7.0, 6.4, 6.1], "range_without_RPBE": [0.4, 0.9, 1.3]}}}, "in_rev-vdW-DF2": {"apart": {"C2H2*": "C to 2 Ni and 1 Si (×2)", "CH*": "C to 3 Ni and 1 Si"}, "along_the_path": {"before": {"eV_against_the_top_on_the_structures_mesh": -0.74, "parting_C1–C3_Å": 1.45, "bonded": "C to 2 Ni and 1 Si (×2)"}, "top": {"eV_against_the_top_on_the_structures_mesh": 0.0, "parting_C1–C3_Å": 2.17, "bonded": "C to 3 Ni and 1 Si; C to 2 Ni and 1 Si"}, "after": {"eV_against_the_top_on_the_structures_mesh": -0.06, "parting_C1–C3_Å": 2.58, "bonded": "C to 3 Ni and 1 Si; C to 2 Ni and 1 Si"}}, "at_the_top": {"bonds_to_the_slab_Å": {"C1–Ni(s)": [1.93, 1.95, 2.06], "C1–Si(s)": [2.03], "C3–Si(s)": [1.82], "C3–Ni(s)": [1.9, 1.98]}, "own_bonds_Å": {"C1–H2": 1.1, "C3–H4": 1.09}, "bader_charge_e": -1.7, "bader_charges_e": {"C1": -0.8, "H2": 0.06, "C3": -1.05, "H4": 0.09}, "work_function_eV": {"clean": 4.95, "with_it": 4.74}, "d_band_centre_of_the_bonded_atoms_when_clean_eV": -1.57, "largest_move_of_a_slab_atom_Å": 1.07, "wavenumbers_cm-1": "147 328 428 457 520 627 693 720 889 975 2983 3059", "structure_Å": "C1 0.00 0.00 0.12; H2 0.48 0.42 1.01; C3 -1.93 -0.12 1.11; H4 -1.85 0.37 2.08; Ni(s) 0.52 0.52 -1.80; Si(s) -1.21 -1.62 0.36; Ni(s) -1.55 0.98 -0.50; Ni(s) 0.99 -1.53 -0.59; Ni(s) -3.42 -0.67 0.07"}}, "notes": ["No barrier was sought between the gas and its adsorbed state."], "doubts": ["Some of these results are doubtful; see the notes after them."], "notes_on_the_results": {"doubts": ["On a rigid slab the saddle has no imaginary mode, so its lowest one is left out of the rates.", "The top moves an atom of the slab by 1.07 Å, so it doesn't simply lie on the face as that was cut."]}, "run_times": ["a search for a fragment's poses with the learned potential PET-MAD (76 atoms): 128 s on 16 vCPUs (AMD EPYC).", "a search for a step's saddles with the learned potential PET-MAD (76 atoms): 407 s on 16 vCPUs (AMD EPYC).", "rev-vdW-DF2 search for a saddle and its ends in our DFT code, with the learned potential PET-MAD choosing the steps, 3 runs (76 atoms): 246 to 446 s each on 16 vCPUs (AMD EPYC).", "rev-vdW-DF2 relaxation of a slab in our DFT code (72 atoms): 23 s on 16 vCPUs (AMD EPYC).", "rev-vdW-DF2 single point on a slab in our DFT code, with a search for lower electronic states, 3 runs (72 to 76 atoms): 21 to 200 s each on 16 vCPUs (AMD EPYC).", "r²SCAN+rVV10 single point on a slab in our DFT code, with a search for lower electronic states, 2 runs (72 to 76 atoms): 89 to 95 s each on 16 vCPUs (AMD EPYC).", "optB88-vdW single point on a slab in our DFT code, with a search for lower electronic states, 2 runs (72 to 76 atoms): 32 to 39 s each on 16 vCPUs (AMD EPYC).", "RPBE single point on a slab in our DFT code, with a search for lower electronic states, 2 runs (72 to 76 atoms): 26 to 33 s each on 16 vCPUs (AMD EPYC).", "searches for saddles and their ends with a learned potential, and not DFT (76 atoms): 22 s on one shared H100.", "rev-vdW-DF2 force constants of an adsorbate by finite differences in our DFT code (76 atoms): 259 s on 16 vCPUs (AMD EPYC)."]}